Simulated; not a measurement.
{"formula": "Y12Ni5Sn", "space_group": "Immm", "property": "Bader charges", "method": {"name": "r²SCAN, with Bader's analysis of the density", "program": "our DFT code", "known_error": "In our tests on over 100 crystals, our DFT code's and VASP's mean charges of an element differed by 0.01 e in the median, and by about 0.3 e at most, in perchlorates, where our DFT code's match a calculation with all the electrons."}, "notes": ["Sites are numbered by element in the order of the structure's list, and are given only where an element's atoms differ by 0.05 e or more.", "A Bader charge is not an oxidation state: in a salt it's usually smaller, and in an alloy it also counts how the atoms share the space.", "Our own script averages the atoms' charges, and gives any maximum of the density on a bond between two like atoms of a non-metal or metalloid to those atoms.", "Electrons between the atoms, as in an electride, count as an atom's unless the density has a maximum there.", "The values leave out spin–orbit coupling."], "structure": {"cell": {"a": 9.389, "b": 9.658, "c": 9.89}, "sites": [["Y", "8l", 0, 0.1921, 0.2072], ["Y", "8m", 0.3059, 0, 0.3232], ["Y", "8n", 0.2979, 0.1815, 0], ["Ni", "2a", 0, 0, 0], ["Ni", "4g", 0, 0.3674, 0], ["Ni", "4j", 0.5, 0, 0.1239], ["Sn", "2c", 0.5, 0.5, 0]], "relaxed_in": "r²SCAN", "starting_structure": "a calculated one from the Alexandria database"}, "values": {"mean_charges_e": {"Y": 1.09, "Ni": -2.12, "Sn": -2.43}, "charges_of_unlike_sites_e": {"Y1": 0.78, "Y2": 1.22, "Y3": 1.26, "Ni1": -2.47, "Ni2": -2.0, "Ni3": -2.07}, "mean_basin_volumes_Å3": {"Y": 21.7, "Ni": 28.2, "Sn": 47.2}}, "ground_state": {"method": "r²SCAN", "program": "our DFT code", "energy_above_hull_meV_per_atom": 0, "magnetic_order": "none"}, "run_times": {"this_property": ["Our DFT code, r²SCAN single point with Bader charges (18 atoms, 6×6×6 k-mesh): 45 s on 16 vCPUs (Intel Xeon)."]}}